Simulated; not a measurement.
{"formula": "Y3VO5(OH)3", "space_group": "P2_1/m", "property": "surface energy and band edges", "of": {"face": "(1 2 -1)", "termination": "H (out of O3H2), with OH at 0.56 Å, O3H (out of O3H2) at 1.23 Å and VO at 1.48 Å beneath it as cut"}, "method": {"name": "r²SCAN+U (U = 1 eV on V) on a slab, with HSE06 for the band edges that are marked so", "program": "dft", "known_error": "Magnets with a gap are untested, and on ten faces of other crystals ionisation energies were on average 0.8 eV too low in r²SCAN and 0.4 eV off in HSE06, and up to 1.7 and 1.1 too low. No slab in those tests had a U."}, "notes": ["The slab was started in the crystal's magnetic order, and no other was tried at the face.", "The band edges are the crystal's own, and leave out the face's states in the gap.", "The moments are sizes, for each element's outermost atoms, however deep those lie. Each is within a sphere whose radius is about 0.4 of its atom's shortest bond, so a change in that bond at the face changes the value by that alone.", "The cut isn't flat, but goes round some atoms.", "The cut breaks 10.5 Y–O (2.22 to 2.54 Å) and 2.1 V–O (1.94 Å) bonds per nm², besides 4.2 H···O (1.95 to 2.23 Å) hydrogen bonds, for the two new faces together.", "The slab is bare and stoichiometric. A learned potential (PET-OMat) chose its cut and starting positions, from which r²SCAN+U relaxed it, with its middle held. A reconstruction may have been missed.", "The remaining notes are on the crystal's structure and ground state.", "r²SCAN+U can choose the wrong magnetic order, or give one to a crystal that really has none.", "A U can give moments to a compound with one d electron that really has none, as it does the metal SrVO₃, and VO₂, whose ions really pair."], "caution": "Some of these results are doubtful; see the notes after them.", "structure": {"cell": {"a": 5.538, "b": 10.292, "c": 5.908, "beta": 105.21}, "sites": [["Y", "2e", 0.229, 0.25, 0.2035], ["Y", "4f", 0.3145, 0.0394, 0.6949], ["V", "2e", 0.8125, 0.25, 0.5399], ["O", "2e", 0.4309, 0.25, 0.894], ["O", "2e", 0.9309, 0.25, 0.8361], ["O", "4f", 0.004, 0.6251, 0.5971], ["O", "4f", 0.2715, 0.02, 0.0639], ["O", "4f", 0.4589, 0.6303, 0.5395], ["H", "2e", 0.6104, 0.25, 0.9139], ["H", "4f", 0.1569, 0.5451, 0.0907]], "relaxed_in": "r²SCAN+U (U = 1 eV on V)", "starting_structure": "a calculated one from the Materials Project", "slab": {"atoms": 150, "thickness_A": 17.0, "surface_cell": {"a": 6.96, "b": 13.74, "gamma": 87.5}}}, "values": {"surface_energy_J_per_m2": 0.8, "ionisation_energy_eV": 4.0, "electron_affinity_eV": 2.05, "ionisation_energy_hse06_eV": 5.02, "electron_affinity_hse06_eV": 1.43, "gap_at_face_eV": 1.57, "filled_surface_states_above_valence_top_eV": 0.13, "empty_surface_states_below_conduction_bottom_eV": 0.24, "tensile_surface_stress_averaged_over_directions_N_per_m": 1.9, "outer_atoms_move_out_from_slab_middle_A": {"H": 0.03}, "moment_within_spheres_of_topmost_atoms_μB": {"V": 0.71}, "their_moment_within_spheres_in_the_crystal_μB": {"V": 0.72}}, "ground_state": {"method": "r²SCAN+U", "program": "dft", "energy_above_hull_meV_per_atom": 0, "magnetic_order": "ferromagnetic", "kind_of_order_is_decided_in_this_method": false}, "notes_on_the_results": {"notes": ["Relaxing moves H atoms by up to 1.3 Å, so the values are of a face that has rearranged, and may no longer end as it was cut.", "In HSE06 the crystal and the slab may have their open shells in different states, so its band edges are less sure.", "In the slab's middle, the orbitals that have a U started from the crystal's own filling. Near its faces they went on from a thinner slab's, which had started from that too. The free atoms were slightly shaken. Some or all of the outer V ions ended in another filling than the crystal's. The outer ions' other fillings weren't searched, and one may lie lower.", "The remaining notes are on the crystal's structure and ground state.", "The magnetic order is undecided, since the lowest states are too close to rank with confidence.", "The gap depends on the order: in r²SCAN+U and on the same k-points, another state, with opposed spins and no net moment, has a gap that is 0.07 eV wider."]}, "run_times": {"this_property": ["The learned potential PET-OMat, first guess at the structure, which DFT may not use (30 atoms): 12 s on 4 vCPUs (AMD EPYC).", "The learned potential PET-OMat, screening and relaxations of candidate slabs, 4 runs: from 2.9 min (at most 96 atoms, 1 face) to 9.2 min (at most 200 atoms, 3 faces) on 16 vCPUs, summing to 26 min.", "r²SCAN+U relaxation in a fixed cell, 9 runs (spin-polarised): from 25 s (30 atoms, 36 k-points, 6 steps) to 9.3 min (150 atoms, 6 k-points, cell with vacuum, 7 steps) on 16 vCPUs, summing to 28 min.", "r²SCAN+U single point, 12 runs (spin-polarised): from 11 s (30 atoms, 36 k-points) to 2.3 min (150 atoms, 6 k-points, cell with vacuum) on 16 vCPUs, summing to 11 min.", "r²SCAN+U single point with band energies, 3 runs (spin-polarised, cell with vacuum): from 2.5 min (90 atoms, 8 k-points, bands at 22 k-points) to 8.8 min (150 atoms, 6 k-points, bands at 17 k-points) on 16 vCPUs, summing to 19 min.", "r²SCAN+U single point with band energies (30 atoms, 20 k-points, bands at 1 k-point, spin-polarised): 20 s on 4 vCPUs (AMD EPYC).", "HSE06 single point with band energies (30 atoms, 20 k-points, bands at 3 k-points, spin-polarised): 64 s on 16 vCPUs (Intel Xeon).", "HSE06 single point, 2 runs (90 atoms, spin-polarised, cell with vacuum): 38 min (2 k-points) and 2.1 h (4 k-points) on 32 vCPUs (Intel Xeon).", "HSE06 single point (60 atoms, 6 k-points, spin-polarised, cell with vacuum): 39 min on 16 vCPUs (AMD EPYC).", "Together these used 120 vCPU-hours.", "These runs were for 3 cuts of its faces together."]}}